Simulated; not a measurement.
{"formula": "SrRh4Ga6", "space_group": "P-6m2", "property": "relaxed structure and formation energy", "method": {"name": "r²SCAN", "program": "dft", "known_error": "On alloys and other crystals with few anions or none in our tests, it missed measured formation enthalpies by 0.05 eV per atom and volumes by 1.5% on average. Its competing phases and elements may have used any of our builds. Put on one zero, their energies agreed within 0.13 meV per atom in nine of ten, but about one magnetic run in fifty ended in another state."}, "notes": ["A learned potential took the relaxation's first steps, and DFT finished it. No distortion of lower symmetry was looked for, except any that an order of spins or orbitals brings, so the crystal may be unstable against one.", "The hull is built from a list of measured and predicted phases of these elements, in the same method. Most of those were relaxed by a learned potential and then loosely by DFT, which in a few left the potential's cell as it was.", "In our tests the cohesive energies of 22 transition metals missed by 0.4 eV per atom on average, and a compound carries its elements' errors in proportion.", "The states at the Fermi level are averaged over about 0.1 eV.", "A label such as Rh1 counts that element's sites, in the structure's order.", "The formation energy is relative to fcc Sr (ferromagnetic in r²SCAN, unlike the real metal; the moments lower that metal by about 8 meV per Sr atom), fcc Rh and α-Ga.", "Our list of phases has no other structure of this formula, so none was compared."], "values": {"formation_energy_eV_per_atom": -0.59, "energy_above_hull_meV_per_atom": 108, "cohesive_energy_eV_per_atom": 4.28, "band_gap_eV": 0.0, "states_at_fermi_level_per_eV_per_atom": 0.47, "unenhanced_sommerfeld_coefficient_mJ_per_K2_per_mol_of_atoms": 1.1, "density_g_per_cm3": 8.32, "volume_Å3_per_atom": 16.64, "magnetic_order": "none", "dimensions_of_bonding": 3, "is_polar": false, "nearest_neighbours_Å": {"Rh–Ga": 2.55, "Sr–Ga": 3.18}, "neighbours": {"Sr": "6 Ga at 3.18 Å and 6 Rh at 3.27 Å", "Rh1": "9 Ga (3 at 2.55 and 6 at 2.61 Å) [tricapped trigonal prism]", "Rh2": "6 Ga (4 at 2.56 and 2 at 2.57 Å), 2 Rh at 2.82 Å and 2 Sr at 3.27 Å", "Ga1": "5 Rh (1 at 2.55 and 4 at 2.56 Å) and 6 Ga (2 at 2.94 and 4 at 2.98 Å)", "Ga2": "4 Rh (2 at 2.57 and 2 at 2.61 Å), 6 Ga (4 at 2.98 and 2 at 3.01 Å) and 2 Sr at 3.18 Å"}, "shortest_distances_of_other_pairs_Å": {"Sr–Sr": 3.9}, "lowest_mixture_of_other_formulas": [{"formula": "SrRh2Ga3", "space_group": "Cmcm", "share_of_atoms": 0.545, "formation_energy_eV_per_atom": -0.736, "structure_is_from": "OQMD"}, {"formula": "Rh3Ga5", "space_group": "P-1", "share_of_atoms": 0.364, "formation_energy_eV_per_atom": -0.633, "structure_is_from": "the Materials Project"}, {"formula": "RhGa", "space_group": "Pm-3m", "share_of_atoms": 0.091, "formation_energy_eV_per_atom": -0.727, "structure_is_from": "the Materials Project"}], "energy_above_that_mixture_meV_per_atom": 108}, "structure": {"cell": {"a": 7.358, "c": 3.904}, "sites": [["Sr", "1a", 0, 0, 0], ["Rh", "1c", "1/3", "2/3", 0], ["Rh", "3k", 0.7943, 0.2057, 0.5], ["Ga", "3j", 0.5336, 0.4664, 0], ["Ga", "3k", 0.197, 0.803, 0.5]], "relaxed_in": "r²SCAN", "before_relaxation": {"source": "a calculated one from the Alexandria database", "space_group": "P-6m2", "cell": {"a": 7.506, "c": 3.862}, "sites": [["Sr", "1a", 0, 0, 0], ["Rh", "1c", "1/3", "2/3", 0], ["Rh", "3k", 0.7947, 0.2053, 0.5], ["Ga", "3j", 0.5321, 0.4679, 0], ["Ga", "3k", 0.195, 0.805, 0.5]]}}, "notes_on_the_results": {"notes": ["No lower state came from starting with parallel or opposed spins."]}, "run_times": {"relaxation_and_ground_state": ["The learned potential PET-MAD, first guess at the structure, which DFT may not use (11 atoms): 20 s on 4 vCPUs (AMD EPYC).", "r²SCAN single point, 12 runs (11 atoms): from 7 s (225 k-points, light settings) to 26 s (225 k-points, spin-polarised, light settings) on 4 vCPUs, summing to 3.2 min.", "r²SCAN single point, 3 runs (22 atoms, spin-polarised, light settings): from 21 s (5×5×5 k-mesh) to 49 s (180 k-points) on 16 vCPUs, summing to 1.9 min.", "r²SCAN relaxation (11 atoms, 250 k-points, 4 steps): 13 s on 16 vCPUs (Intel Xeon).", "r²SCAN single point with band energies (11 atoms, 270 k-points, bands at 128 k-points): 21 s on 16 vCPUs (Intel Xeon).", "Together these used 53 vCPU-minutes."]}}